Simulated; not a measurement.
{"series": "Responses to fields and strains: ZrO2 with 2 X on cation sites, in a cell of 32 formula units, as a (111) film at 0% strain", "what_changes": "the element X", "about": "These values are gathered from the members' own records, and the series may have further members that aren't given here. A pair of members is compared in the methods that have both. The methods disagree on it if two put it in opposite orders, each by more than any stated margin, and it's otherwise too close to tell if one is within that margin. Signs are counted likewise. A percentage is null where the mean size is within the margin. Agreement between methods doesn't show that they're right.", "quantities": [{"quantity": "the polar phase's static permittivity normal to the film", "methods_and_checks": ["DFT, for one domain at 0 K, from structures that the learned potential PET-MAD proposed. Each functional has its own relaxations. Against measurements, the static permittivity of stress-free cells in r²SCAN+rVV10 had errors of −31 to +145% (8 values) in HfO2 and its alloys and −11 to +27% (6 values) in ZrO2 and its alloys."], "members": [{"member": "Si", "note": "In r²SCAN the polar cell lies 25% of the way from the pure phase to the tetragonal phase, so its piezoelectric constants can be far from an undistorted one's.", "r²SCAN+rVV10": 27.0, "r²SCAN": 27.7, "PBEsol": 28.2, "LDA": 27.0}, {"member": "Ge", "r²SCAN+rVV10": 27.9, "r²SCAN": 28.9, "PBEsol": 28.8, "LDA": 26.5}, {"member": "Ce", "r²SCAN+rVV10": 26.5, "r²SCAN": 27.5, "PBEsol": 28.0, "LDA": 26.1}, {"member": "Ti", "r²SCAN+rVV10": 27.1, "r²SCAN": 28.3, "PBEsol": 28.5, "LDA": 26.3}, {"member": "Sn", "r²SCAN+rVV10": 24.4, "r²SCAN": 25.2, "PBEsol": 25.7, "LDA": 24.0}], "agreement": {"margin": 0.3, "all methods": {"on_each_member's_sign": {"agree": 5, "disagree": 0}, "on_each_pair's_order": {"agree": 5, "disagree": 2, "too_close_to_tell": 3}}, "r²SCAN against r²SCAN+rVV10": {"on_each_member's_sign": {"agree": 5, "disagree": 0}, "on_each_pair's_order": {"agree": 8, "disagree": 0, "too_close_to_tell": 2}, "mean_difference": 0.94, "mean_absolute_difference_as_percent_of_the_mean_size": 3.5, "mean_absolute_difference_in_changes_between_members_as_percent_of_their_mean_size": 15.8}, "PBEsol against r²SCAN+rVV10": {"on_each_member's_sign": {"agree": 5, "disagree": 0}, "on_each_pair's_order": {"agree": 7, "disagree": 0, "too_close_to_tell": 3}, "mean_difference": 1.26, "mean_absolute_difference_as_percent_of_the_mean_size": 4.7, "mean_absolute_difference_in_changes_between_members_as_percent_of_their_mean_size": 18.4}, "LDA against r²SCAN+rVV10": {"on_each_member's_sign": {"agree": 5, "disagree": 0}, "on_each_pair's_order": {"agree": 6, "disagree": 1, "too_close_to_tell": 3}, "mean_difference": -0.6, "mean_absolute_difference_as_percent_of_the_mean_size": 2.3, "mean_absolute_difference_in_changes_between_members_as_percent_of_their_mean_size": 42.1}}}, {"quantity": "the polar phase's e33, in C/m²", "methods_and_checks": ["DFT, for one domain at 0 K, from structures that the learned potential PET-MAD proposed. Each functional has its own relaxations. Signs are for an axis along the polarisation, as counted from the fluorite structure. This quantity wasn't checked against measurements in HfO2 or ZrO2."], "members": [{"member": "Si", "note": "In r²SCAN the polar cell lies 25% of the way from the pure phase to the tetragonal phase, so its piezoelectric constants can be far from an undistorted one's.", "r²SCAN+rVV10": -1.6, "r²SCAN": -1.5, "PBEsol": -1.55, "LDA": -1.68}, {"member": "Ge", "r²SCAN+rVV10": -1.99, "r²SCAN": -1.84, "PBEsol": -1.87, "LDA": -2.06}, {"member": "Ce", "r²SCAN+rVV10": -1.72, "r²SCAN": -1.52, "PBEsol": -1.61, "LDA": -1.84}, {"member": "Ti", "r²SCAN+rVV10": -2.17, "r²SCAN": -2.02, "PBEsol": -1.99, "LDA": -1.96}, {"member": "Sn", "r²SCAN+rVV10": -2.09, "r²SCAN": -2.06, "PBEsol": -1.92, "LDA": -2.01}], "agreement": {"margin": 0.015, "all methods": {"on_each_member's_sign": {"agree": 5, "disagree": 0}, "on_each_pair's_order": {"agree": 7, "disagree": 3}}, "r²SCAN against r²SCAN+rVV10": {"on_each_member's_sign": {"agree": 5, "disagree": 0}, "on_each_pair's_order": {"agree": 9, "disagree": 1}, "mean_difference": 0.126, "mean_absolute_difference_as_percent_of_the_mean_size": 6.6, "mean_absolute_difference_in_changes_between_members_as_percent_of_their_mean_size": 25.8}, "PBEsol against r²SCAN+rVV10": {"on_each_member's_sign": {"agree": 5, "disagree": 0}, "on_each_pair's_order": {"agree": 10, "disagree": 0}, "mean_difference": 0.126, "mean_absolute_difference_as_percent_of_the_mean_size": 6.6, "mean_absolute_difference_in_changes_between_members_as_percent_of_their_mean_size": 21.2}, "LDA against r²SCAN+rVV10": {"on_each_member's_sign": {"agree": 5, "disagree": 0}, "on_each_pair's_order": {"agree": 7, "disagree": 3}, "mean_difference": 0.004, "mean_absolute_difference_as_percent_of_the_mean_size": 5.9, "mean_absolute_difference_in_changes_between_members_as_percent_of_their_mean_size": 54.3}}}, {"quantity": "the polar phase's d33 with its plane clamped, in pm/V", "methods_and_checks": ["DFT, for one domain at 0 K, from structures that the learned potential PET-MAD proposed. Each functional has its own relaxations. Signs are for an axis along the polarisation, as counted from the fluorite structure. This quantity wasn't checked against measurements in HfO2 or ZrO2."], "members": [{"member": "Si", "note": "In r²SCAN the polar cell lies 25% of the way from the pure phase to the tetragonal phase, so its piezoelectric constants can be far from an undistorted one's.", "r²SCAN+rVV10": -3.13, "r²SCAN": -4.06, "PBEsol": -2.97, "LDA": -2.13}, {"member": "Ge", "r²SCAN+rVV10": -3.76, "r²SCAN": -4.23, "PBEsol": -3.73, "LDA": -2.47}, {"member": "Ce", "r²SCAN+rVV10": -2.9, "r²SCAN": -3.14, "PBEsol": -2.68, "LDA": -2.28}, {"member": "Ti", "r²SCAN+rVV10": -2.29, "r²SCAN": -2.96, "PBEsol": -1.85, "LDA": -1.33}, {"member": "Sn", "r²SCAN+rVV10": -2.83, "r²SCAN": -3.4, "PBEsol": -2.59, "LDA": -2.06}], "agreement": {"margin": 0.05, "all methods": {"on_each_member's_sign": {"agree": 5, "disagree": 0}, "on_each_pair's_order": {"agree": 8, "disagree": 2}}, "r²SCAN against r²SCAN+rVV10": {"on_each_member's_sign": {"agree": 5, "disagree": 0}, "on_each_pair's_order": {"agree": 9, "disagree": 1}, "mean_difference": -0.576, "mean_absolute_difference_as_percent_of_the_mean_size": 19.3, "mean_absolute_difference_in_changes_between_members_as_percent_of_their_mean_size": 48.8}, "PBEsol against r²SCAN+rVV10": {"on_each_member's_sign": {"agree": 5, "disagree": 0}, "on_each_pair's_order": {"agree": 10, "disagree": 0}, "mean_difference": 0.218, "mean_absolute_difference_as_percent_of_the_mean_size": 7.3, "mean_absolute_difference_in_changes_between_members_as_percent_of_their_mean_size": 27.8}, "LDA against r²SCAN+rVV10": {"on_each_member's_sign": {"agree": 5, "disagree": 0}, "on_each_pair's_order": {"agree": 9, "disagree": 1}, "mean_difference": 0.928, "mean_absolute_difference_as_percent_of_the_mean_size": 31.1, "mean_absolute_difference_in_changes_between_members_as_percent_of_their_mean_size": 48.5}}}, {"quantity": "the tetragonal phase's static permittivity normal to the film, with its fourfold axis at about 55° to the film's normal", "methods_and_checks": ["DFT, for one domain at 0 K, from structures that the learned potential PET-MAD proposed. Each functional has its own relaxations. Against measurements, the static permittivity of stress-free cells in r²SCAN+rVV10 had errors of −31 to +145% (8 values) in HfO2 and its alloys and −11 to +27% (6 values) in ZrO2 and its alloys."], "members": [{"member": "Si", "r²SCAN+rVV10": 40.2, "r²SCAN": 47.6, "PBEsol": 37.8, "LDA": 32.0}, {"member": "Ge", "r²SCAN+rVV10": 40.3, "r²SCAN": 44.3, "PBEsol": 41.6, "LDA": 34.6}, {"member": "Ce", "r²SCAN+rVV10": 48.3, "r²SCAN": 56.0, "PBEsol": 50.1, "LDA": 39.2}, {"member": "Ti", "note": "In r²SCAN the tetragonal cell has distorted with the cell's own period, and only 73% of the Hf and Zr that could have eight bonds keep them. That can halve its permittivity. The other methods are in a less distorted form.", "r²SCAN+rVV10": 38.0, "r²SCAN": 40.7, "PBEsol": 40.6, "LDA": 37.5}, {"member": "Sn", "r²SCAN+rVV10": 55.6, "r²SCAN": 66.5, "PBEsol": 59.9, "LDA": 56.2}], "agreement": {"margin": 0.6, "all methods": {"on_each_member's_sign": {"agree": 5, "disagree": 0}, "on_each_pair's_order": {"agree": 7, "disagree": 3}}, "r²SCAN against r²SCAN+rVV10": {"on_each_member's_sign": {"agree": 5, "disagree": 0}, "on_each_pair's_order": {"agree": 9, "disagree": 0, "too_close_to_tell": 1}, "mean_difference": 6.54, "mean_absolute_difference_as_percent_of_the_mean_size": 14.7, "mean_absolute_difference_in_changes_between_members_as_percent_of_their_mean_size": 46.4}, "PBEsol against r²SCAN+rVV10": {"on_each_member's_sign": {"agree": 5, "disagree": 0}, "on_each_pair's_order": {"agree": 8, "disagree": 1, "too_close_to_tell": 1}, "mean_difference": 1.52, "mean_absolute_difference_as_percent_of_the_mean_size": 5.6, "mean_absolute_difference_in_changes_between_members_as_percent_of_their_mean_size": 33.9}, "LDA against r²SCAN+rVV10": {"on_each_member's_sign": {"agree": 5, "disagree": 0}, "on_each_pair's_order": {"agree": 7, "disagree": 2, "too_close_to_tell": 1}, "mean_difference": -4.58, "mean_absolute_difference_as_percent_of_the_mean_size": 10.8, "mean_absolute_difference_in_changes_between_members_as_percent_of_their_mean_size": 62.6}}}, {"quantity": "the monoclinic phase's static permittivity normal to the film, with its long axis (when stress-free) at about 55° to the film's normal, its twofold axis at about 55° to the film's normal and the normal within its acute angle", "methods_and_checks": ["DFT, for one domain at 0 K, from structures that the learned potential PET-MAD proposed. Each functional has its own relaxations. Against measurements, the static permittivity of stress-free cells in r²SCAN+rVV10 had errors of −31 to +145% (8 values) in HfO2 and its alloys and −11 to +27% (6 values) in ZrO2 and its alloys."], "members": [{"member": "Si", "note": "In every method the monoclinic cell lies 33 to 37% of the way from the pure phase to the tetragonal phase, so its permittivity can be far from an undistorted one's.", "r²SCAN+rVV10": 22.2, "r²SCAN": 22.1, "PBEsol": 24.1}, {"member": "Ge", "note": "In every method the monoclinic cell lies 29 to 38% of the way from the pure phase to the polar phase or the tetragonal phase, so its permittivity can be far from an undistorted one's.", "r²SCAN+rVV10": 24.6, "r²SCAN": 23.4, "PBEsol": 24.7, "LDA": 23.8}, {"member": "Ti", "note": "In every method the monoclinic cell lies 28 to 36% of the way from the pure phase to the polar phase or the tetragonal phase, so its permittivity can be far from an undistorted one's.", "r²SCAN+rVV10": 23.3, "r²SCAN": 23.4, "PBEsol": 23.8, "LDA": 23.2}, {"member": "Sn", "note": "In every method the monoclinic cell lies 32 to 37% of the way from the pure phase to the tetragonal phase, so its permittivity can be far from an undistorted one's.", "r²SCAN+rVV10": 22.4, "r²SCAN": 22.4, "PBEsol": 22.9, "LDA": 22.4}], "agreement": {"margin": 0.2, "all methods": {"on_each_member's_sign": {"agree": 4, "disagree": 0}, "on_each_pair's_order": {"agree": 3, "disagree": 2, "too_close_to_tell": 1}}, "r²SCAN against r²SCAN+rVV10": {"on_each_member's_sign": {"agree": 4, "disagree": 0}, "on_each_pair's_order": {"agree": 4, "disagree": 0, "too_close_to_tell": 2}, "mean_difference": -0.3, "mean_absolute_difference_as_percent_of_the_mean_size": 1.5, "mean_absolute_difference_in_changes_between_members_as_percent_of_their_mean_size": 49.4}, "PBEsol against r²SCAN+rVV10": {"on_each_member's_sign": {"agree": 4, "disagree": 0}, "on_each_pair's_order": {"agree": 4, "disagree": 1, "too_close_to_tell": 1}, "mean_difference": 0.75, "mean_absolute_difference_as_percent_of_the_mean_size": 3.2, "mean_absolute_difference_in_changes_between_members_as_percent_of_their_mean_size": 66.7}, "LDA against r²SCAN+rVV10": {"on_each_member's_sign": {"agree": 3, "disagree": 0}, "on_each_pair's_order": {"agree": 3, "disagree": 0}, "mean_difference": -0.3, "mean_absolute_difference_as_percent_of_the_mean_size": 1.3, "mean_absolute_difference_in_changes_between_members_as_percent_of_their_mean_size": 36.4}}}]}